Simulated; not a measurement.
{"material": "amorphous SiO₂/largely crystalline HfO₂ with an oxide layer of 75% B and 25% Zr", "family": "dipole layers between amorphous silica and largely crystalline hafnia", "design": {"dopant": "B", "codopant": "Zr", "share": 25}, "added_cations_1e14_per_cm2": {"B": 5.44, "Zr": 1.81}, "method": "Learned potentials made this structure. NEP89 quenched the two films, and PET-MAD relaxed them, and then, with every mass set to 25 u, melted the middle of the stack at 5000 K, held it at 3200 K for 4.5 ps, cooled it to 1400 K in 9 ps and then to 100 K, and relaxed it. r²SCAN at 500 eV (PAW, Γ point, dipole correction) then relaxed it for up to 12 steps, towards 0.12 eV/Å. Atoms tagged 0 stayed where the potentials put them, and those tagged 2 moved as one body. The undoped stacks' and crystalline oxides' values were calculated beforehand in the DFT code, with the same PAW files. A threshold shift is the vacuum step of a blank, which is the same stack with a layer of HfO₂, less this stack's.", "check_against_measurements": "This method missed its check: for six elements, differences between mean shifts were 0.32 V off, where 0.25 was allowed and predicting no change gives 0.44. That supports a large change's direction, and not its size. The other quantities are unchecked. No measured shift was compared for B. No measured shift was compared for Zr.", "limits": "There is no silicon channel, gate metal or fixed charge, and the layer was put at the interface by hand. The potentials have no explicit long-range electrostatics. PET-MAD's energies favour large dipoles more than r²SCAN's do, so it probably exaggerates differences between layers. The slab's free faces can set its gap. The melt's height is fixed by an assumed volume for each oxide, which the added thickness mostly repeats.", "note": "This is one small glass. Its step scatters from glass to glass by 0.6 to 1.2 V, depending on the layer, so only the mean of many is a prediction. A state's shares are as the DFT code divides it among the atoms, and another division would give other shares.", "zero_of_the_shifts": "The blank only adds HfO₂ to HfO₂, which should shift nothing, yet its vacuum step lies 0.26 ± 0.05 V from that of the stack with no layer, for an unknown cause. So the zero of these shifts is unsure by about that much, and those from the blank were mostly more negative than the measured ones. This layer's mean shift is negative from the blank and positive from the stack with no layer, so the calculation doesn't show which way it moves a threshold.", "threshold_shift_of_all_cells_V": {"mean": -0.006, "standard_error": 0.083, "cells": 126, "mean_from_the_stack_with_no_layer": 0.252}, "r2SCAN": {"vacuum_step_hafnia_less_silica_eV": -0.545, "slab_gap_eV": 3.768, "highest_filled_state_shares": {"Si": 0.0, "O": 0.95, "Hf": 0.05, "B": 0.0, "Zr": 0.0}, "lowest_empty_state_shares": {"Si": 0.03, "O": 0.31, "Hf": 0.07, "B": 0.01, "Zr": 0.59}, "threshold_shift_V": -1.148, "largest_force_left_eV_per_angstrom": 0.045, "dopants": {"B": {"effective_coordination_number": 2.98, "oxygen_bond_angstrom": 1.365, "share_of_its_oxygens_on_Si": 0.59, "share_of_its_oxygens_on_Hf": 0.29}, "Zr": {"effective_coordination_number": 5.37, "oxygen_bond_angstrom": 2.077, "share_of_its_oxygens_on_Si": 0.55, "share_of_its_oxygens_on_Hf": 0.45}}, "Si_O_Si_bridges": 39, "oxygens_on_one_Si": 17, "O_O_bonds": 0}, "structure_from_the_learned_potentials": {"cell_angstrom": [10.5, 10.5, 29.0], "elements": "Si O O O O O Si O O O O O Si Si O Si O O O Si O O O Si O Si Si Si O O Si Si O Si Si Si O O O Si Si O Si O O Si O O O O O Si O Si O O O O Si O Si O Si O O O O O O O O O O O O O O O Hf Hf O O O O O Hf Hf Hf Hf O O O O O O O Hf O Hf Hf O Hf O Hf Hf O O O O O Hf O O O O O O Hf O O O Hf O O Hf Hf O Hf O O Hf O Hf Hf O Hf O O O O O O Hf Hf O O O O O B B O O O Zr B O Zr B O B O O B O", "tags": "110111110011111110000100100001110110001000001000001010101010001011100111111222121221212111212211212222212221112112122112121111122212212211122211111111111111111111111", "positions_angstrom": [[10.039, 2.867, 11.54], [0.159, 6.515, 13.645], [5.498, 1.942, 7.864], [6.086, 9.054, 14.881], [9.445, 1.75, 12.574], [3.478, 8.268, 9.738], [2.529, 6.993, 9.4], [0.596, 3.77, 12.369], [8.62, 5.064, 6.765], [3.021, 6.167, 8.071], [5.092, 9.371, 11.658], [8.887, 3.851, 10.994], [4.858, 8.208, 10.582], [8.514, 4.023, 15.484], [7.957, 4.323, 13.981], [6.978, 7.749, 14.832], [6.792, 5.121, 11.766], [2.45, 4.68, 5.862], [6.457, 4.384, 8.093], [3.416, 8.642, 6.326], [3.221, 0.674, 7.504], [8.116, 5.794, 9.384], [1.993, 8.897, 7.122], [6.089, 3.212, 7.042], [2.52, 6.049, 10.715], [8.752, 9.887, 7.387], [2.376, 6.126, 6.556], [6.188, 8.374, 7.877], [5.011, 3.895, 6.039], [3.832, 1.444, 9.938], [3.924, 4.006, 13.151], [4.124, 1.679, 11.512], [9.232, 0.253, 6.087], [8.17, 5.276, 10.904], [9.621, 7.348, 12.8], [0.744, 7.982, 7.648], [3.233, 3.182, 7.857], [9.786, 8.64, 7.559], [1.028, 7.544, 9.18], [7.53, 5.58, 7.881], [8.826, 3.444, 6.666], [0.48, 1.343, 7.705], [0.002, 1.269, 6.145], [3.533, 9.895, 5.295], [4.65, 6.837, 11.477], [3.462, 3.5, 6.258], [7.404, 2.807, 6.194], [4.726, 8.61, 7.259], [8.807, 0.345, 8.706], [3.287, 2.171, 5.351], [6.391, 6.495, 14.029], [3.953, 1.818, 8.406], [9.853, 8.873, 12.24], [2.821, 0.724, 5.898], [3.014, 1.083, 12.472], [9.991, 2.781, 5.738], [8.307, 2.508, 16.009], [9.069, 2.975, 8.208], [6.631, 5.031, 13.381], [6.768, 6.92, 7.458], [9.789, 1.638, 8.765], [0.836, 6.633, 6.718], [8.605, 9.606, 13.022], [7.237, 9.408, 7.213], [4.162, 3.295, 11.728], [10.428, 1.973, 10.222], [8.972, 6.454, 11.673], [3.229, 7.18, 5.645], [1.272, 0.677, 5.384], [8.346, 8.091, 13.823], [2.104, 9.765, 14.386], [6.074, 8.337, 9.509], [3.659, 5.29, 20.058], [9.086, 5.322, 20.15], [9.3, 3.376, 18.061], [10.106, 5.345, 23.656], [2.048, 5.351, 23.695], [7.616, 3.603, 21.887], [0.073, 2.358, 16.611], [0.9, 0.095, 23.275], [6.238, 8.842, 19.438], [10.143, 3.594, 21.698], [2.05, 8.844, 23.695], [9.17, 6.756, 17.787], [4.85, 5.357, 23.637], [10.437, 0.04, 19.561], [3.481, 8.849, 22.16], [10.446, 3.818, 19.613], [2.602, 5.338, 18.211], [3.865, 3.645, 18.064], [4.852, 1.856, 23.638], [0.993, 8.501, 19.432], [10.142, 7.097, 21.699], [4.891, 7.101, 21.678], [3.835, 1.832, 20.068], [7.517, 7.468, 16.304], [8.734, 5.352, 22.183], [2.33, 7.495, 14.934], [8.733, 1.852, 22.182], [0.901, 7.097, 23.277], [7.619, 7.104, 21.887], [6.141, 0.105, 23.27], [4.85, 8.854, 23.634], [2.662, 8.813, 18.319], [0.902, 3.596, 23.277], [2.362, 0.097, 21.877], [4.89, 3.6, 21.682], [6.653, 0.365, 17.514], [1.689, 7.182, 17.241], [1.99, 1.714, 16.42], [6.143, 3.604, 23.27], [6.333, 2.092, 19.38], [3.745, 8.894, 20.034], [7.29, 5.354, 23.7], [1.645, 0.057, 18.388], [2.365, 3.6, 21.88], [10.106, 8.853, 23.654], [5.199, 10.284, 16.244], [1.301, 3.562, 17.93], [2.052, 1.846, 23.695], [9.083, 8.924, 20.047], [6.143, 7.104, 23.267], [6.214, 5.395, 19.352], [4.452, 1.11, 15.097], [5.267, 7.129, 19.631], [5.144, 3.761, 19.617], [8.886, 1.559, 19.994], [3.482, 1.849, 22.163], [7.293, 1.856, 23.705], [7.615, 0.106, 21.888], [2.558, 1.883, 18.47], [7.29, 8.856, 23.701], [3.481, 5.352, 22.162], [5.394, 0.136, 19.566], [2.362, 7.1, 21.875], [8.733, 8.855, 22.181], [1.028, 5.579, 19.431], [2.122, 5.357, 15.879], [0.984, 1.953, 19.818], [4.889, 0.102, 21.681], [10.11, 1.846, 23.651], [10.141, 0.093, 21.696], [9.996, 7.128, 19.561], [7.989, 1.78, 18.163], [3.955, 7.005, 18.145], [3.432, 9.108, 16.254], [10.178, 4.119, 15.346], [9.724, 0.765, 17.659], [9.064, 0.116, 14.168], [8.246, 6.445, 16.895], [6.026, 10.342, 11.903], [5.353, 4.17, 13.85], [2.77, 3.377, 14.081], [0.31, 1.66, 14.568], [2.56, 1.207, 14.465], [2.62, 8.819, 15.16], [7.332, 9.98, 12.156], [1.134, 4.774, 14.034], [2.035, 6.717, 16.007], [5.65, 1.137, 11.849], [3.483, 6.148, 11.664], [3.22, 5.476, 12.851], [4.118, 0.154, 18.041], [9.794, 1.231, 13.785], [7.938, 5.173, 16.442]]}, "structure_after_r2SCAN": {"cell_angstrom": [10.5, 10.5, 29.0], "elements": "Si O O O O O Si O O O O O Si Si O Si O O O Si O O O Si O Si Si Si O O Si Si O Si Si Si O O O Si Si O Si O O Si O O O O O Si O Si O O O O Si O Si O Si O O O O O O O O O O O O O O O Hf Hf O O O O O Hf Hf Hf Hf O O O O O O O Hf O Hf Hf O Hf O Hf Hf O O O O O Hf O O O O O O Hf O O O Hf O O Hf Hf O Hf O O Hf O Hf Hf O Hf O O O O O O Hf Hf O O O O O B B O O O Zr B O Zr B O B O O B O", "tags": "110111110011111110000100100001110110001000001000001010101010001011100111111222121221212111212211212222212221112112122112121111122212212211122211111111111111111111111", "positions_angstrom": [[10.17, 2.859, 11.529], [0.409, 6.475, 13.525], [5.498, 1.942, 7.864], [6.445, 8.982, 14.865], [9.612, 1.776, 12.612], [3.527, 8.273, 9.774], [2.568, 7.007, 9.412], [0.801, 3.733, 12.278], [8.62, 5.064, 6.765], [3.021, 6.167, 8.071], [5.263, 9.328, 11.691], [9.015, 3.848, 10.992], [4.927, 8.207, 10.598], [8.816, 3.924, 15.469], [8.175, 4.217, 13.994], [7.317, 7.668, 14.851], [6.98, 5.156, 11.83], [2.45, 4.68, 5.862], [6.457, 4.384, 8.093], [3.416, 8.642, 6.326], [3.221, 0.674, 7.504], [8.137, 5.774, 9.375], [1.993, 8.897, 7.122], [6.089, 3.212, 7.042], [2.597, 6.052, 10.722], [8.752, 9.887, 7.387], [2.376, 6.126, 6.556], [6.188, 8.374, 7.877], [5.011, 3.895, 6.039], [3.887, 1.42, 9.925], [4.142, 3.944, 13.113], [4.336, 1.645, 11.458], [9.232, 0.253, 6.087], [8.309, 5.275, 10.896], [9.865, 7.318, 12.697], [0.744, 7.982, 7.648], [3.233, 3.182, 7.857], [9.786, 8.64, 7.559], [1.065, 7.555, 9.18], [7.53, 5.58, 7.881], [8.826, 3.444, 6.666], [0.48, 1.343, 7.705], [0.002, 1.269, 6.145], [3.533, 9.895, 5.295], [4.76, 6.81, 11.444], [3.462, 3.5, 6.258], [7.404, 2.807, 6.194], [4.726, 8.61, 7.259], [8.807, 0.345, 8.706], [3.287, 2.171, 5.351], [6.645, 6.399, 14.15], [3.953, 1.818, 8.406], [10.058, 8.853, 12.147], [2.821, 0.724, 5.898], [3.278, 1.016, 12.441], [9.991, 2.781, 5.738], [8.626, 2.407, 15.987], [9.069, 2.975, 8.208], [6.854, 4.965, 13.439], [6.768, 6.92, 7.458], [9.789, 1.638, 8.765], [0.836, 6.633, 6.718], [8.812, 9.547, 12.966], [7.237, 9.408, 7.213], [4.409, 3.258, 11.682], [10.468, 1.94, 10.204], [9.196, 6.449, 11.563], [3.229, 7.18, 5.645], [1.272, 0.677, 5.384], [8.592, 8.01, 13.736], [2.448, 9.658, 14.321], [6.111, 8.362, 9.497], [4.116, 5.126, 19.992], [9.543, 5.162, 20.082], [9.706, 3.222, 18.018], [10.589, 5.17, 23.6], [2.532, 5.175, 23.639], [8.1, 3.427, 21.831], [0.444, 2.246, 16.568], [1.384, -0.08, 23.219], [6.677, 8.669, 19.324], [10.627, 3.419, 21.642], [2.534, 8.669, 23.639], [9.66, 6.634, 17.708], [5.334, 5.181, 23.58], [10.866, -0.123, 19.502], [3.965, 8.674, 22.104], [10.88, 3.67, 19.559], [3.048, 5.176, 18.171], [4.288, 3.473, 18.003], [5.336, 1.681, 23.582], [1.463, 8.335, 19.405], [10.626, 6.921, 21.643], [5.375, 6.926, 21.622], [4.271, 1.664, 20.002], [7.982, 7.411, 16.273], [9.217, 5.177, 22.127], [2.605, 7.396, 14.894], [9.217, 1.677, 22.126], [1.385, 6.922, 23.221], [8.102, 6.929, 21.831], [6.625, -0.071, 23.214], [5.334, 8.679, 23.578], [3.095, 8.654, 18.273], [1.386, 3.421, 23.221], [2.846, -0.079, 21.821], [5.374, 3.424, 21.626], [7.037, 0.248, 17.411], [2.117, 7.013, 17.22], [2.341, 1.562, 16.377], [6.627, 3.428, 23.214], [6.762, 1.92, 19.337], [4.215, 8.739, 19.967], [7.774, 5.179, 23.644], [2.059, -0.112, 18.325], [2.849, 3.424, 21.824], [10.59, 8.678, 23.598], [5.538, 10.222, 16.183], [1.715, 3.42, 17.876], [2.536, 1.671, 23.638], [9.543, 8.755, 19.981], [6.627, 6.929, 23.211], [6.645, 5.215, 19.264], [4.779, 1.035, 15.02], [5.711, 6.952, 19.564], [5.579, 3.582, 19.558], [9.324, 1.366, 19.929], [3.966, 1.674, 22.107], [7.777, 1.68, 23.649], [8.099, -0.069, 21.832], [2.963, 1.718, 18.427], [7.774, 8.68, 23.644], [3.965, 5.176, 22.106], [5.815, -0.052, 19.515], [2.846, 6.924, 21.819], [9.217, 8.68, 22.125], [1.489, 5.419, 19.396], [2.406, 5.229, 15.76], [1.416, 1.796, 19.759], [5.373, -0.073, 21.625], [10.594, 1.671, 23.595], [10.625, -0.082, 21.64], [10.467, 6.966, 19.508], [8.397, 1.614, 18.112], [4.397, 6.84, 18.075], [3.799, 8.984, 16.173], [10.466, 4.024, 15.268], [10.146, 0.638, 17.577], [9.312, 0.038, 14.109], [8.688, 6.362, 16.855], [6.226, 10.296, 11.844], [5.547, 4.119, 13.851], [2.982, 3.283, 14.004], [0.599, 1.547, 14.513], [2.868, 1.105, 14.434], [2.951, 8.709, 15.107], [7.527, 9.936, 12.122], [1.372, 4.726, 13.952], [2.369, 6.581, 15.957], [5.876, 1.091, 11.682], [3.605, 6.11, 11.632], [3.406, 5.397, 12.803], [4.519, -0.0, 17.987], [10.033, 1.175, 13.763], [8.31, 5.099, 16.43]]}, "run_times": ["melt and quench of 2 cells with the learned potential PET-MAD, 64 runs (165 atoms): 2,003 to 8,393 s each on 4 vCPUs (AMD EPYC, Intel Xeon).", "r²SCAN relaxation, 128 runs (165 atoms): 113 to 844 s each on 16 vCPUs (AMD EPYC, Intel Xeon).", "HSE06 single point, 4 runs (165 atoms): 447 to 680 s each on 16 vCPUs (AMD EPYC, Intel Xeon)."]}